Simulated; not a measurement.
{"formula": "HfZr2Pt9", "space_group": "P4/mmm", "property": "electric field gradients and quadrupole couplings", "method": {"name": "r²SCAN", "program": "dft", "known_error": "In our tests on 74 crystals, 83 quadrupole couplings of various elements lay typically 10% from the measured ones, and within 25% four times in five, though small ones can be far off."}, "notes": ["The gradients are for atoms at rest. Vzz is the tensor's principal value of largest size. A coupling is the size of eQVzz/h, for the isotope's tabulated quadrupole moment Q (Stone, IAEA, INDC(NDS)-0833, 2021). A site's number counts its element's sites in the structure's order.", "Spin–orbit coupling is left out, which can move the gradients at and beside Hf and Pt. In our tests it moved some heavy elements' by next to nothing, and Bi's in Bi₂Se₃ by over half."], "caution": "Some of these results are doubtful; see the notes after them.", "values": {"sites": {"Hf": {"Vzz_1e21_V_per_m2": -0.57, "asymmetry": 0.0, "Vzz_axis": "along c", "isotope": "177Hf", "quadrupole_coupling_size_MHz": 46.2, "highest_NQR_line_MHz": 9.9}, "Zr": {"Vzz_1e21_V_per_m2": 0.16, "asymmetry": 0.0, "isotope": "91Zr", "quadrupole_coupling_size_MHz": 0.679, "highest_NQR_line_MHz": 0.204}, "Pt1": {"Vzz_1e21_V_per_m2": null}, "Pt2": {"Vzz_1e21_V_per_m2": null}, "Pt3": {"Vzz_1e21_V_per_m2": null}, "Pt4": {"Vzz_1e21_V_per_m2": null}}}, "structure": {"cell": {"a": 4.017, "c": 12.051}, "sites": [["Hf", "1a", 0, 0, 0], ["Zr", "2g", 0, 0, 0.3331], ["Pt", "1c", 0.5, 0.5, 0], ["Pt", "2e", 0, 0.5, 0.5], ["Pt", "2h", 0.5, 0.5, 0.3328], ["Pt", "4i", 0, 0.5, 0.1657]], "relaxed_in": "r²SCAN", "starting_structure": "a calculated one from the Alexandria database"}, "ground_state": {"method": "r²SCAN", "program": "dft", "energy_above_hull_meV_per_atom": 11, "magnetic_order": "none"}, "notes_on_the_results": {"notes": ["In 10²¹ V/m², Vzz comes out as −9.37 (asymmetry 0.00) at Pt1, −9.25 (asymmetry 0.07) at Pt2, −9.07 (asymmetry 0.00) at Pt3 and −9.17 (asymmetry 0.04) at Pt4. That isn't given as a value, since this run lacks the harder PAW data that we use for that element.", "At Hf, a coarser mesh of k-points changes the gradient by 10%.", "At Zr, a coarser mesh of k-points may change the gradient by up to a quarter, or by 0.04 × 10²¹ V/m² where it is small."]}, "run_times": {"this_property": ["r²SCAN single point with electric field gradients (12 atoms, 968 k-points): 17 s on 16 vCPUs (AMD EPYC).", "r²SCAN single point with electric field gradients (12 atoms, 432 k-points): 25 s on 4 vCPUs (AMD EPYC).", "Together these used 6.2 vCPU-minutes."]}}